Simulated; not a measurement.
{"formula": "Bi4Ta2O11", "space_group": "P-1", "property": "point defect", "of": {"defect": "W on Ta's site", "site": ["Ta", "2i", 0.4105, 0.2024, 0.6906]}, "method": {"name": "DD-RSH-CAM supercell at one k-point, with the atoms held where r²SCAN left them after a search in PBEsol, and corrected for its size", "program": "VASP 6.6.1, with our DFT code for the band gap and the permittivities, and pydefect 0.10.1 for the correction", "known_error": "Seventeen donors' levels were 0.19 eV from measured ones on average, but the six deeper than 0.1 eV were 0.4 off and the worst 1.7."}, "notes": ["Where W has a partly filled d or f shell, its levels are less sure, since its structures and spins are r²SCAN's, and a hybrid too can misplace such a shell.", "Each charge's spin was chosen in PBEsol, at a k-point that splits degenerate levels, so a higher one may be the true one. Only the nearest neighbours are listed, so longer bonds may be left out.", "The remaining notes are on the crystal's structure and ground state.", "With spin–orbit coupling a gap in r²SCAN is usually too narrow, so it needn't be nearer the real one than the gap without."], "caution": "Some of these results are doubtful; see the notes after them.", "values": {"host_band_gap_eV": 4.67, "stable_charges": null, "transition_levels": [{"charges": "+1/0", "above_valence_band_eV": 3.21, "below_conduction_band_eV": 1.46}, {"charges": "0/-1", "above_valence_band_eV": 3.64, "below_conduction_band_eV": 1.03}, {"charges": "-1/-3", "above_valence_band_eV": null, "below_conduction_band_eV": null}]}, "structure": {"cell": {"a": 6.613, "b": 7.668, "c": 9.942, "alpha": 79.01, "beta": 89.57, "gamma": 89.87}, "sites": [["Bi", "2i", 0.0679, 0.0488, 0.3169], ["Bi", "2i", 0.1096, 0.5459, 0.3317], ["Bi", "2i", 0.2491, 0.8732, 0.023], ["Bi", "2i", 0.2644, 0.3749, 0.0196], ["Ta", "2i", 0.4105, 0.2024, 0.6906], ["Ta", "2i", 0.4155, 0.703, 0.6865], ["O", "2i", 0.0408, 0.0875, 0.1049], ["O", "2i", 0.0947, 0.6131, 0.118], ["O", "2i", 0.1316, 0.2576, 0.651], ["O", "2i", 0.1315, 0.6565, 0.673], ["O", "2i", 0.2832, 0.2691, 0.2623], ["O", "2i", 0.2862, 0.8542, 0.2629], ["O", "2i", 0.3428, 0.9464, 0.713], ["O", "2i", 0.3884, 0.1754, 0.8947], ["O", "2i", 0.4123, 0.6335, 0.9014], ["O", "2i", 0.4821, 0.4537, 0.685], ["O", "2i", 0.4941, 0.7823, 0.4998]], "relaxed_in": "r²SCAN", "starting_structure": "a calculated one from the Materials Project"}, "ground_state": {"method": "r²SCAN", "program": "our DFT code", "energy_above_hull_meV_per_atom": 0, "magnetic_order": "none"}, "notes_on_the_results": {"notes": ["Charges from +1 to −3 were calculated, in a supercell of 68 atoms whose images lie 10.1 Å apart. There, at one mean-value k-point, away from Γ, VASP relaxed 20 defect structures with PBEsol, and then, with r²SCAN, the best at each charge that the defect held. A relaxation stops, often at its first step in the second functional, once it is predicted to gain under 4 meV more in the first or 8 meV in the second, and that gain is counted. One that runs out of steps may have up to 50 meV left. The size correction (after Kumagai and Oba) uses a static permittivity of 33 to 89 by axis. Of two sites it is on the one that is lowest at a charge of +1, by 0.00 eV in PBEsol. Its other charges were started only there, and on another site its levels may differ.", "VASP then ran DD-RSH-CAM on five of the defect's structures and on the perfect cell, with the atoms held. Those are the states that were stable in r²SCAN or might become so, and the hybrid hasn't tested any other charge. The valence-band top is the perfect cell's highest level, moved by r²SCAN's step from its k-point to the true top, and the gap of 4.7 eV is DD-RSH-CAM's by our DFT code. These values leave out spin–orbit coupling, which narrows the ground state's gap by 0.38 eV. DD-RSH-CAM's share of exact exchange falls from 100% at short range to 18% at long range, which is the inverse of the crystal's electronic permittivity, and is half way between at 0.4 Å. Where a band edge is made of d levels whose shell isn't full, DD-RSH-CAM's gap can be far too wide: by 1 to 3 eV in the monoxides from MnO to NiO (Liu et al., 2020, J. Phys.: Condens. Matter 32, 015502). In our tests it is 0.7 eV too wide in TiO₂, whose shell is empty, and in LiCoO₂, whose cobalt has no moment, it is 6.5 eV where HSE06 gives 4.2.", "The study in r²SCAN has these doubts. At a charge of −3, but for the move of the conduction-band bottom to HSE06's, electrons are bound hardly more deeply than in the perfect crystal, if at all, and may lie on the host. So that charge isn't counted. Whether a charge more negative than −1 is stable isn't known, since that turns on an energy that this method can't give. The hybrid ran only on its structures, so a level beside a charge of −3 isn't settled here either.", "As the Fermi level rises through the gap, the defect's charge seems to go from +1 to 0, then −1, then −3. (+1/0) lies 3.21 eV above the valence-band top and 1.46 eV below the conduction-band bottom. (0/−1) lies 3.64 eV above the valence-band top and 1.03 eV below the conduction-band bottom. (−1/−3) isn't settled, and came out 3.95 eV above the valence-band top and 0.72 eV below the conduction-band bottom. It takes more than one electron at once (negative U), and there the charge −2 lies 0.19 eV higher.", "Counting from the valence-band top, the study from r²SCAN's energies, in HSE06's gap of 4.1 eV, has (+1/0) at 3.04 eV; (0/−1) at 3.32 eV; (−1/−3) at 3.43 eV. That puts (+1/0) 1.02 eV, (0/−1) 0.74 eV and (−1/−3) 0.62 eV below HSE06's conduction-band bottom. Not all of that study's levels are settled.", "At a charge of +1, it has 6 O at 1.85 to 2.04 Å, where Ta had 6 O at 1.92 to 2.09 Å. At a charge of 0, with one unpaired electron and 79% of the atoms' spin on one W, it has 6 O at 1.83 to 2.05 Å, where Ta had 6 O at 1.92 to 2.09 Å. At a charge of −1, with two unpaired electrons and 79% of the atoms' spin on one W, it has 6 O at 1.95 to 2.10 Å, where Ta had 6 O at 1.92 to 2.09 Å. At a charge of −3, with two unpaired electrons and 76% of the atoms' spin on one W, it has 6 O at 1.95 to 2.05 Å, where Ta had 6 O at 1.92 to 2.09 Å.", "At a charge of −3, DD-RSH-CAM leaves a force of 1.2 eV/Å, net of any in the perfect cell, on an atom, so that state might gain up to some tenths of an eV by relaxing.", "The remaining notes are on the crystal's structure and ground state.", "The ground state's band edges weren't searched for again with spin–orbit coupling, so its gap with that may be too wide.", "Without spin–orbit coupling, a wide gap in r²SCAN of an oxide of Bi is typically within about 10% of the measured edge of absorption."]}, "run_times": {"this_property": ["Our DFT code, r²SCAN DFPT permittivity and Born charges with their ground state (34 atoms, 18 k-points, further k-points of its own for the field's response): 47 s on 16 vCPUs (AMD EPYC).", "Our DFT code, RPA@r²SCAN dielectric matrix at one q-point with its ground state (34 atoms, 2 k-points, 2,064 empty bands, 150 eV screening cutoff): 2.0 min on 16 vCPUs (AMD EPYC).", "Our DFT code, DD-RSH-CAM single point (34 atoms, 18 k-points): 6.2 min on 16 vCPUs (AMD EPYC).", "Our DFT code, DD-RSH-CAM's screened stand-in single point with band energies (34 atoms, 18 k-points, bands at 2 k-points): 6.0 min on 16 vCPUs (AMD EPYC).", "Our DFT code, r²SCAN single point (34 atoms, 18 k-points): 9 s on 16 vCPUs (AMD EPYC).", "Our DFT code, HSE06 single point with band energies (34 atoms, 18 k-points, bands at 2 k-points): 4.4 min on 16 vCPUs (AMD EPYC).", "Our DFT code, r²SCAN single point with band energies (34 atoms, 48 k-points, bands at 4 k-points): 16 s on 16 vCPUs (AMD EPYC).", "Our DFT code, r²SCAN DFPT Γ-point phonons, permittivity and Born charges with their ground state (34 atoms, 18 k-points, further k-points of its own for the field's response): 2.5 min on 16 vCPUs (AMD EPYC).", "pydefect, finite-size charge corrections, 26 runs: 2 to 3 s each on 4 vCPUs, summing to 63 s.", "Its runs, timed or not, include those on the perfect crystal, and the semilocal search for the defect's structures."]}}